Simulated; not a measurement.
{"formula": "FeAsP", "space_group": "Pmn2_1", "property": "effective masses", "method": {"name": "r²SCAN without spin–orbit coupling or phonons, as the bare bands' conductivity masses, averaged over each edge's carriers at 300 K", "program": "The DFT code and BoltzTraP2 26.3.1", "known_error": "We have no test on the edges of a gap that may lie between d levels, whose masses depend strongly on the functional."}, "notes": ["A carrier's mass is the harmonic mean over directions.", "The distance to the next band is the least at one k-point, among the states within 0.1 eV of the edge.", "Coordinates of k are in the reciprocal axes of the conventional cell.", "The remaining notes are on the crystal's structure and ground state.", "r²SCAN puts the magnetic metals Cr, Fe and Co too low in energy beside many of their compounds, so one that has been made can seem unstable, most of all where that element is among its competing phases."], "caution": "Some of these results are doubtful; see the notes after them.", "values": {"electron_mass_mₑ": 1.3, "electron_masses_by_direction_mₑ": {"along b": 0.96, "along a": 1.1, "along c": 2.9}, "electron_density_of_states_mass_mₑ": 2.3, "effective_density_of_conduction_states_at_300_K_per_cm3": 9e+19, "conduction_bottom_at": "near k = (0.28, 0, 0)", "distance_to_the_next_conduction_band_eV": 0.31, "hole_mass_mₑ": 2.0, "hole_masses_by_direction_mₑ": {"along b": 1.7, "along c": 1.8, "along a": 2.6}, "hole_density_of_states_mass_mₑ": 6.1, "effective_density_of_valence_states_at_300_K_per_cm3": 3.8e+20, "valence_top_at": "near k = (0.21, 0, 0.48)", "distance_to_the_next_valence_band_eV": 0.0}, "structure": {"cell": {"a": 2.797, "b": 5.095, "c": 5.797}, "sites": [["Fe", "2a", 0, 0.2327, 0], ["As", "2a", 0, 0.4207, 0.3725], ["P", "2a", 0, 0.0697, 0.6404]], "relaxed_in": "r²SCAN", "starting_structure": "a calculated one from the Alexandria database"}, "ground_state": {"method": "r²SCAN", "program": "dft", "energy_above_hull_meV_per_atom": 31, "magnetic_order": "none"}, "notes_on_the_results": {"notes": ["Two bands meet at the valence top, to within 5 meV.", "HSE06 puts the valence top at zone-boundary point k = (0.5, 0.5, 0.5), so the holes' masses may differ from these.", "The gap of these bands, 0.58 eV, is well under HSE06's with spin–orbit coupling, 1.39, but HSE06 can overstate the gaps of such compounds, so either may be the nearer.", "The remaining notes are on the crystal's structure and ground state.", "At its size, the gap in r²SCAN is typically 20 to 40% too narrow, by our tests, and can be under half the real one."]}, "run_times": {"this_property": ["r²SCAN single point with band energies, 6 runs (6 atoms, 270 k-points): from 7 s (bands at 1 k-point) to 20 s (bands at 320 k-points) on 4 vCPUs (AMD EPYC), summing to 92 s.", "BoltzTraP2, band interpolation and Boltzmann transport (6 atoms, 6 bands, 609 irreducible k-points): 9 s on 4 vCPUs (Intel Xeon).", "Together these used 6.7 vCPU-minutes."]}}